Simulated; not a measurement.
{"formula": "Cs2PtH4", "space_group": "P4_2/mnm", "property": "large polarons", "method": {"name": "r²SCAN, by Fröhlich's model and Feynman's solution of it, from the band masses, the Born charges and the vibrations at Γ", "program": "dft", "known_error": "In our tests on six simple semiconductors and halides, the electrons' coupling lay within 20% of the value that follows from measurements in five (listed by Devreese, arXiv:cond-mat/0004497) and was half of it in CuCl (whose measured phonon we took from memory), and holes, edges of d or f bands and compounds of Pb, Bi or Po weren't tested."}, "notes": ["Spin–orbit coupling is left out. Where an edge is made of the levels of Pt, other than s levels, it can change that carrier's mass severalfold, and the other values change with the mass.", "Masses are in electron masses, at the polar phonons' energy from each band edge, and α is the Fröhlich coupling. The model leaves out short-range forces, which can trap a carrier whatever its α.", "Here k is in the reciprocal vectors of the cell that is given.", "The remaining notes are on the crystal's structure and ground state.", "The gap in r²SCAN is typically 20 to 30% too narrow, by our tests.", "With spin–orbit coupling a gap in r²SCAN is usually too narrow, so it needn't be nearer the real one than the gap without."], "caution": "Some of these results are doubtful; see the notes after them.", "values": {"electron_frohlich_coupling": null, "electron_polaron_binding_meV": null, "electron_polaron_mass_m_e": null, "hole_frohlich_coupling": 18.4, "hole_polaron_binding_meV": null, "hole_polaron_mass_m_e": null, "mean_longitudinal_polar_phonon_meV": 16}, "structure": {"cell": {"a": 6.195, "c": 8.779}, "sites": [["Cs", "4d", 0, 0.5, 0.25], ["Pt", "2a", 0, 0, 0], ["H", "4e", 0, 0, 0.1878], ["H", "4f", 0.1883, 0.1883, 0]], "relaxed_in": "r²SCAN", "starting_structure": "a calculated one from the Materials Project"}, "ground_state": {"method": "r²SCAN", "program": "dft", "energy_above_hull_meV_per_atom": 0, "magnetic_order": "none"}, "notes_on_the_results": {"notes": ["ε∞ is 2.81 and ε₀ is 5.76, and 1/ε∞ − 1/ε₀, as a mean over directions, is 0.182. The longitudinal polar modes that screen most lie at about 12 meV.", "Electrons, at a point near k = (0.31, 0.31, 0.05): the conductivity mass is 1.5, and α uses ⟨√m⟩² = 1.5. Summed over the polar modes, α is 7.01, and with a mean phonon of 17 meV the length √(ħ/2mω) is 12.4 Å. The polaron is bound by 134 meV, and its mass is 24. The polaron's binding and mass are unsure, since so strongly coupled a carrier may well trap itself and hop, which a large polaron's model doesn't describe. None of these numbers for the electrons counts as a value, since in r²SCAN another valley at Γ, or a flat stretch of the band, lies within 0.05 eV of their edge, and the model leaves that out.", "Holes, at Γ: the conductivity mass is 9.4, and α uses ⟨√m⟩² = 10. Summed over the polar modes, α is 18.36, and with a mean phonon of 16 meV the length √(ħ/2mω) is 4.7 Å. The polaron is bound by 633 meV, and its mass is 32000. With the band's anisotropy, the coupling is taken to add to the polaron's mass as α = 20.92 would in a round band. By direction and band, the masses run from about 4.9 to 16 or more, so one mass stands for them only roughly. The polaron's binding and mass count as no value, since so strongly coupled a carrier may well trap itself and hop, which a large polaron's model doesn't describe."]}, "run_times": {"this_property": ["r²SCAN DFPT Γ-point phonons, permittivity and Born charges with their ground state (14 atoms, 36 k-points, further k-points of its own for the field's response): 21 s on 16 vCPUs (AMD EPYC).", "r²SCAN single point with band energies, 2 runs (14 atoms, 36 k-points): 7 s (bands at 49 k-points) and 11 s (bands at 190 k-points) on 16 vCPUs (AMD EPYC).", "r²SCAN single point with band energies, 3 runs (14 atoms, 36 k-points): from 6 s (bands at 1 k-point) to 8 s (bands at 3 k-points) on 4 vCPUs (AMD EPYC), summing to 22 s.", "Together these used 12 vCPU-minutes."]}}